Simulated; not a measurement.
{"material": "Al₀.₅Ga₀.₅N/Al₀.₂₅Ga₀.₇₅N on Al₀.₅Ga₀.₅N(0001)", "family": "junctions of wurtzite nitrides and oxides", "design": {"substrate": "Al0.5Ga0.5N", "face": "0001", "first": "Al0.5Ga0.5N", "second": "Al0.25Ga0.75N"}, "junction": "Al₀.₅Ga₀.₅N/Al₀.₂₅Ga₀.₇₅N on Al₀.₅Ga₀.₅N(0001)", "substrate": "Al0.5Ga0.5N", "face": "0001", "method": "VASP. Each layer is strained to the substrate's lattice and relaxed in r²SCAN+rVV10. Its band edges are HSE06's, plus the shift that spin–orbit coupling gives the valence edge in r²SCAN. A superlattice of the two, relaxed in r²SCAN, lines them up. An alloy's conduction edge is the centre of its lowest unfolded valley.", "check_against_measurements": {"summary": "Against ten measured wurtzite junctions, all with GaN or ZnO as one side, changes in the barrier for holes were worse than predicting none. That comes from ScAlN on GaN, which missed a second-hand value (Jin et al., 2020, as quoted by Lonergan et al., 2026) by 0.79 eV. Our DFT code gives the same barrier within 0.01, and the cause is unchecked. Scandium was left out of these rules after that was seen. The other nine missed by 0.07 on average, where their measured barriers average only 0.11 and none is over 0.25, so they miss the bar too. Of four barriers for electrons, two came out at about half the measured value, and one at over twice it. Larger barriers are unchecked, and the gaps weren't scored.", "properties": {"barrier for electrons": {"bar": "missed, with only four measured junctions against the six needed, which were 0.18 eV off on barriers that average 0.33", "least_change_taken_as_resolved": "0.35 eV"}, "barrier for holes": {"bar": "missed, with an error in a change of 0.25 eV, or 0.09 without one junction with scandium, where predicting no change has 0.17 and the bar is half of that", "least_change_taken_as_resolved": "0.35 eV"}}, "failed": {"barrier for holes, counting one junction with scandium, which was then left out of the family": "an error in a change of 0.25 eV, against a bar of 0.09 and 0.17 for predicting no change"}}, "limits": "The atoms are at rest and the interfaces abrupt. Each layer is taken as coherent and uniform, whether or not it could be grown so. This method's gaps are mostly too small, by up to about 0.3 eV in cubic III–V compounds, 0.5 in cubic II–VI ones and 0.9 in ZnO, so it can close a narrow gap that is really open. On this polar face the layers' polarisation gives them fields. The barriers are the steps at the interfaces, without those. An alloy's small cell can split its top valence bands without any strain, which lifts its valence edge. The small cell also mixes the valleys, so the conduction edge can lie 0.3 eV above the cell's lowest level, and is then uncertain by about 0.1. The line-up is the mean over two cuts of the alloy's cell, of which the first is shown.", "definition": "A barrier is the step in energy that a carrier meets in passing from the first layer into the second, as the mean of the superlattice's two interfaces. For electrons it is the second layer's conduction edge less the first's, and for holes the first layer's valence edge less the second's.", "barriers_eV": {"HSE06": {"electrons": -0.3, "holes": -0.195}, "HSE06 with spin–orbit coupling": {"electrons": -0.3, "holes": -0.194}}, "alignment_as_calculated": "of type I, with both carriers in the second layer, though its smaller barrier is near enough to zero for the method's error to change the type", "fields_along_0001_in_the_superlattices_layers_MV_per_cm": [1.2, -1.6], "first_layer": {"material": "Al0.5Ga0.5N", "cell": "one special quasirandom structure of 32 atoms", "unstrained_a_by_Vegards_law_A": 3.142, "mean_strain_in_plane_percent": 0.0, "strain_along_growth_axis_percent": 0.15, "mean_tensile_stress_in_plane_GPa": 0.3, "mean_bond_lengths_A": {"Al–N": 1.893, "Ga–N": 1.944}, "band_gap_eV": {"HSE06": 4.299, "HSE06 with spin–orbit coupling": 4.297}, "HSE06_valleys_above_conduction_edge_eV": {"Γ": [0.0], "U": [1.48, 1.49, 1.49], "K": [1.98], "M": [2.3, 2.32, 2.34]}, "r2SCAN_splitting_of_top_two_valence_bands_by_strain_and_the_cells_low_symmetry_eV": 0.024, "structure_before_relaxing": {"cell_A": [[6.284, 0.0, 0.0], [-3.142, 5.442, 0.0], [0.0, 0.0, 10.152]], "symbols": ["Al", "N", "Al", "N", "Ga", "N", "Ga", "N", "Al", "N", "Al", "N", "Ga", "N", "Ga", "N", "Al", "N", "Ga", "N", "Al", "N", "Ga", "N", "Ga", "N", "Al", "N", "Ga", "N", "Al", "N"], "positions_A": [[-0.0, 1.814, 1.269], [-0.0, 1.814, 3.172], [1.571, 0.907, 3.807], [1.571, 0.907, 0.634], [-0.0, 1.814, 6.345], [-0.0, 1.814, 8.248], [1.571, 0.907, 8.883], [1.571, 0.907, 5.71], [-1.571, 4.535, 1.269], [-1.571, 4.535, 3.172], [-0.0, 3.628, 3.807], [-0.0, 3.628, 0.634], [-1.571, 4.535, 6.345], [-1.571, 4.535, 8.248], [-0.0, 3.628, 8.883], [-0.0, 3.628, 5.71], [3.142, 1.814, 1.269], [3.142, 1.814, 3.172], [4.713, 0.907, 3.807], [4.713, 0.907, 0.634], [3.142, 1.814, 6.345], [3.142, 1.814, 8.248], [4.713, 0.907, 8.883], [4.713, 0.907, 5.71], [1.571, 4.535, 1.269], [1.571, 4.535, 3.172], [3.142, 3.628, 3.807], [3.142, 3.628, 0.634], [1.571, 4.535, 6.345], [1.571, 4.535, 8.248], [3.142, 3.628, 8.883], [3.142, 3.628, 5.71]]}, "structure_after_relaxing": {"cell_A": [[6.284, 0.0, 0.0], [-3.142, 5.442, 0.0], [0.0, 0.0, 10.167]], "symbols": ["Al", "N", "Al", "N", "Ga", "N", "Ga", "N", "Al", "N", "Al", "N", "Ga", "N", "Ga", "N", "Al", "N", "Ga", "N", "Al", "N", "Ga", "N", "Ga", "N", "Al", "N", "Ga", "N", "Al", "N"], "positions_A": [[0.003, 1.813, 1.282], [0.033, 1.831, 3.174], [1.575, 0.907, 3.775], [1.573, 0.905, 0.71], [0.009, 1.815, 6.326], [0.005, 1.814, 8.27], [1.578, 0.908, 8.913], [1.61, 0.925, 5.676], [-1.578, 4.533, 1.279], [-1.577, 4.535, 3.184], [-0.007, 3.627, 3.776], [-0.037, 3.609, 0.698], [-1.573, 4.536, 6.327], [-1.606, 4.519, 8.282], [-0.005, 3.63, 8.913], [-0.002, 3.63, 5.664], [3.139, 1.821, 1.272], [3.107, 1.838, 3.16], [4.708, 0.914, 3.797], [4.712, 0.948, 0.691], [3.134, 1.82, 6.333], [3.135, 1.855, 8.234], [4.705, 0.914, 8.898], [4.677, 0.927, 5.746], [1.58, 4.53, 1.274], [1.576, 4.497, 3.222], [3.148, 3.623, 3.791], [3.181, 3.605, 0.629], [1.575, 4.526, 6.337], [1.604, 4.513, 8.298], [3.146, 3.621, 8.898], [3.145, 3.586, 5.682]]}}, "second_layer": {"material": "Al0.25Ga0.75N", "cell": "one special quasirandom structure of 32 atoms", "unstrained_a_by_Vegards_law_A": 3.162, "mean_strain_in_plane_percent": -0.63, "strain_along_growth_axis_percent": 0.43, "mean_tensile_stress_in_plane_GPa": -2.7, "mean_bond_lengths_A": {"Al–N": 1.889, "Ga–N": 1.94}, "band_gap_eV": {"HSE06": 3.804, "HSE06 with spin–orbit coupling": 3.803}, "HSE06_valleys_above_conduction_edge_eV": {"Γ": [0.0], "U": [1.78, 1.77, 1.77], "K": [2.4], "M": [2.76, 2.72, 2.73]}, "r2SCAN_splitting_of_top_two_valence_bands_by_strain_and_the_cells_low_symmetry_eV": 0.015, "structure_before_relaxing": {"cell_A": [[6.284, 0.0, 0.0], [-3.142, 5.442, 0.0], [0.0, 0.0, 10.295]], "symbols": ["Al", "N", "Ga", "N", "Ga", "N", "Ga", "N", "Ga", "N", "Al", "N", "Ga", "N", "Ga", "N", "Ga", "N", "Ga", "N", "Al", "N", "Ga", "N", "Ga", "N", "Ga", "N", "Al", "N", "Ga", "N"], "positions_A": [[-0.0, 1.814, 1.287], [-0.0, 1.814, 3.217], [1.571, 0.907, 3.861], [1.571, 0.907, 0.643], [-0.0, 1.814, 6.434], [-0.0, 1.814, 8.365], [1.571, 0.907, 9.008], [1.571, 0.907, 5.791], [-1.571, 4.535, 1.287], [-1.571, 4.535, 3.217], [-0.0, 3.628, 3.861], [-0.0, 3.628, 0.643], [-1.571, 4.535, 6.434], [-1.571, 4.535, 8.365], [-0.0, 3.628, 9.008], [-0.0, 3.628, 5.791], [3.142, 1.814, 1.287], [3.142, 1.814, 3.217], [4.713, 0.907, 3.861], [4.713, 0.907, 0.643], [3.142, 1.814, 6.434], [3.142, 1.814, 8.365], [4.713, 0.907, 9.008], [4.713, 0.907, 5.791], [1.571, 4.535, 1.287], [1.571, 4.535, 3.217], [3.142, 3.628, 3.861], [3.142, 3.628, 0.643], [1.571, 4.535, 6.434], [1.571, 4.535, 8.365], [3.142, 3.628, 9.008], [3.142, 3.628, 5.791]]}, "structure_after_relaxing": {"cell_A": [[6.284, 0.0, 0.0], [-3.142, 5.442, 0.0], [0.0, 0.0, 10.301]], "symbols": ["Al", "N", "Ga", "N", "Ga", "N", "Ga", "N", "Ga", "N", "Al", "N", "Ga", "N", "Ga", "N", "Ga", "N", "Ga", "N", "Al", "N", "Ga", "N", "Ga", "N", "Ga", "N", "Al", "N", "Ga", "N"], "positions_A": [[-0.002, 1.816, 1.292], [-0.004, 1.853, 3.193], [1.566, 0.911, 3.861], [1.536, 0.926, 0.669], [0.0, 1.82, 6.427], [-0.0, 1.816, 8.366], [1.573, 0.911, 9.014], [1.605, 0.929, 5.808], [-1.57, 4.533, 1.295], [-1.54, 4.513, 3.251], [0.002, 3.622, 3.858], [0.002, 3.589, 0.663], [-1.562, 4.533, 6.426], [-1.566, 4.536, 8.372], [0.007, 3.629, 9.015], [0.036, 3.645, 5.751], [3.144, 1.814, 1.285], [3.144, 1.816, 3.223], [4.717, 0.909, 3.872], [4.748, 0.924, 0.659], [3.144, 1.813, 6.431], [3.142, 1.81, 8.323], [4.711, 0.903, 9.003], [4.68, 0.889, 5.829], [1.569, 4.535, 1.297], [1.539, 4.516, 3.245], [3.139, 3.628, 3.885], [3.139, 3.63, 0.636], [1.565, 4.533, 6.418], [1.565, 4.535, 8.312], [3.135, 3.627, 8.99], [3.109, 3.608, 5.84]]}}, "superlattice_before_relaxing": {"cell_A": [[6.284, 0.0, 0.0], [-3.142, 5.442, 0.0], [0.0, 0.0, 30.702]], "symbols": ["Al", "N", "Al", "N", "Ga", "N", "Ga", "N", "Al", "N", "Al", "N", "Ga", "N", "Ga", "N", "Al", "N", "Ga", "N", "Al", "N", "Ga", "N", "Ga", "N", "Al", "N", "Ga", "N", "Al", "N", "Al", "N", "Al", "N", "Al", "N", "Al", "N", "Al", "N", "Ga", "N", "Ga", "N", "Al", "N", "Al", "N", "Ga", "N", "Ga", "N", "Ga", "N", "Ga", "N", "Al", "N", "Ga", "N", "Ga", "N", "Ga", "N", "Ga", "N", "Al", "N", "Ga", "N", "Ga", "N", "Ga", "N", "Al", "N", "Ga", "N", "Al", "N", "Ga", "N", "Ga", "N", "Al", "N", "Ga", "N", "Ga", "N", "Ga", "N", "Ga", "N"], "positions_A": [[0.003, 1.813, 1.282], [0.033, 1.831, 3.174], [1.575, 0.907, 3.775], [1.573, 0.905, 0.71], [0.009, 1.815, 6.326], [0.005, 1.814, 8.27], [1.578, 0.908, 8.913], [1.61, 0.925, 5.676], [-1.578, 4.533, 1.279], [-1.577, 4.535, 3.184], [-0.007, 3.627, 3.776], [-0.037, 3.609, 0.698], [-1.573, 4.536, 6.327], [-1.606, 4.519, 8.282], [-0.005, 3.63, 8.913], [-0.002, 3.63, 5.664], [3.139, 1.821, 1.272], [3.107, 1.838, 3.16], [4.708, 0.914, 3.797], [4.712, 0.948, 0.691], [3.134, 1.82, 6.333], [3.135, 1.855, 8.234], [4.705, 0.914, 8.898], [4.677, 0.927, 5.746], [1.58, 4.53, 1.274], [1.576, 4.497, 3.222], [3.148, 3.623, 3.791], [3.181, 3.605, 0.629], [1.575, 4.526, 6.337], [1.604, 4.513, 8.298], [3.146, 3.621, 8.898], [3.145, 3.586, 5.682], [0.003, 1.813, 11.449], [0.033, 1.831, 13.342], [1.575, 0.907, 13.943], [1.573, 0.905, 10.877], [-1.578, 4.533, 11.447], [-1.577, 4.535, 13.351], [-0.007, 3.627, 13.943], [-0.037, 3.609, 10.865], [3.139, 1.821, 11.439], [3.107, 1.838, 13.327], [4.708, 0.914, 13.964], [4.712, 0.948, 10.859], [1.58, 4.53, 11.441], [1.576, 4.497, 13.389], [3.148, 3.623, 13.958], [3.181, 3.605, 10.796], [-0.002, 1.816, 16.543], [-0.004, 1.853, 18.444], [1.566, 0.911, 19.112], [1.536, 0.926, 15.92], [0.0, 1.82, 21.678], [-0.0, 1.816, 23.617], [1.573, 0.911, 24.265], [1.605, 0.929, 21.059], [-1.57, 4.533, 16.546], [-1.54, 4.513, 18.502], [0.002, 3.622, 19.109], [0.002, 3.589, 15.914], [-1.562, 4.533, 21.677], [-1.566, 4.536, 23.623], [0.007, 3.629, 24.266], [0.036, 3.645, 21.002], [3.144, 1.814, 16.536], [3.144, 1.816, 18.474], [4.717, 0.909, 19.123], [4.748, 0.924, 15.91], [3.144, 1.813, 21.682], [3.142, 1.81, 23.574], [4.711, 0.903, 24.254], [4.68, 0.889, 21.079], [1.569, 4.535, 16.548], [1.539, 4.516, 18.496], [3.139, 3.628, 19.136], [3.139, 3.63, 15.887], [1.565, 4.533, 21.669], [1.565, 4.535, 23.563], [3.135, 3.627, 24.241], [3.109, 3.608, 21.091], [-0.002, 1.816, 26.843], [-0.004, 1.853, 28.745], [1.566, 0.911, 29.413], [1.536, 0.926, 26.22], [-1.57, 4.533, 26.847], [-1.54, 4.513, 28.802], [0.002, 3.622, 29.409], [0.002, 3.589, 26.214], [3.144, 1.814, 26.837], [3.144, 1.816, 28.775], [4.717, 0.909, 29.423], [4.748, 0.924, 26.211], [1.569, 4.535, 26.849], [1.539, 4.516, 28.797], [3.139, 3.628, 29.437], [3.139, 3.63, 26.188]]}, "superlattice_after_relaxing": {"cell_A": [[6.284, 0.0, 0.0], [-3.142, 5.442, 0.0], [0.0, 0.0, 30.702]], "symbols": ["Al", "N", "Al", "N", "Ga", "N", "Ga", "N", "Al", "N", "Al", "N", "Ga", "N", "Ga", "N", "Al", "N", "Ga", "N", "Al", "N", "Ga", "N", "Ga", "N", "Al", "N", "Ga", "N", "Al", "N", "Al", "N", "Al", "N", "Al", "N", "Al", "N", "Al", "N", "Ga", "N", "Ga", "N", "Al", "N", "Al", "N", "Ga", "N", "Ga", "N", "Ga", "N", "Ga", "N", "Al", "N", "Ga", "N", "Ga", "N", "Ga", "N", "Ga", "N", "Al", "N", "Ga", "N", "Ga", "N", "Ga", "N", "Al", "N", "Ga", "N", "Al", "N", "Ga", "N", "Ga", "N", "Al", "N", "Ga", "N", "Ga", "N", "Ga", "N", "Ga", "N"], "positions_A": [[0.004, 1.82, 1.274], [0.035, 1.836, 3.17], [1.575, 0.907, 3.778], [1.568, 0.906, 0.698], [0.01, 1.814, 6.334], [0.005, 1.814, 8.278], [1.579, 0.908, 8.924], [1.609, 0.925, 5.678], [-1.566, 4.533, 1.274], [-1.569, 4.534, 3.181], [-0.006, 3.627, 3.787], [-0.039, 3.603, 0.624], [-1.575, 4.536, 6.333], [-1.607, 4.519, 8.29], [-0.005, 3.63, 8.922], [-0.002, 3.629, 5.672], [3.137, 1.814, 1.274], [3.107, 1.833, 3.161], [4.71, 0.914, 3.797], [4.715, 0.948, 0.687], [3.134, 1.82, 6.336], [3.136, 1.856, 8.239], [4.704, 0.914, 8.909], [4.678, 0.927, 5.748], [1.564, 4.529, 1.272], [1.57, 4.495, 3.221], [3.149, 3.622, 3.784], [3.178, 3.608, 0.685], [1.576, 4.525, 6.342], [1.606, 4.513, 8.305], [3.146, 3.62, 8.91], [3.145, 3.586, 5.678], [0.003, 1.814, 11.459], [0.035, 1.833, 13.346], [1.566, 0.907, 13.965], [1.574, 0.905, 10.889], [-1.576, 4.533, 11.462], [-1.573, 4.535, 13.367], [-0.008, 3.621, 13.969], [-0.037, 3.609, 10.873], [3.139, 1.82, 11.461], [3.107, 1.835, 13.355], [4.717, 0.914, 13.984], [4.71, 0.948, 10.871], [1.577, 4.53, 11.457], [1.571, 4.495, 13.406], [3.149, 3.627, 13.97], [3.181, 3.604, 10.812], [0.006, 1.82, 16.525], [0.002, 1.855, 18.432], [1.566, 0.911, 19.103], [1.533, 0.925, 15.866], [-0.001, 1.821, 21.668], [-0.001, 1.817, 23.614], [1.574, 0.912, 24.259], [1.605, 0.928, 21.054], [-1.569, 4.534, 16.522], [-1.539, 4.515, 18.485], [0.002, 3.623, 19.094], [-0.004, 3.585, 15.863], [-1.563, 4.532, 21.669], [-1.566, 4.535, 23.621], [0.008, 3.63, 24.262], [0.035, 3.646, 20.992], [3.134, 1.816, 16.518], [3.14, 1.817, 18.461], [4.717, 0.909, 19.102], [4.749, 0.928, 15.931], [3.145, 1.814, 21.672], [3.143, 1.811, 23.571], [4.711, 0.903, 24.25], [4.68, 0.889, 21.068], [1.567, 4.526, 16.522], [1.538, 4.513, 18.479], [3.139, 3.629, 19.119], [3.145, 3.629, 15.853], [1.565, 4.534, 21.658], [1.565, 4.536, 23.558], [3.134, 3.627, 24.239], [3.109, 3.608, 21.081], [0.0, 1.817, 26.843], [0.001, 1.855, 28.749], [1.563, 0.909, 29.432], [1.536, 0.928, 26.22], [-1.569, 4.535, 26.846], [-1.536, 4.518, 28.804], [-0.005, 3.619, 29.422], [0.003, 3.59, 26.218], [3.142, 1.813, 26.843], [3.141, 1.813, 28.789], [4.721, 0.914, 29.43], [4.748, 0.924, 26.217], [1.568, 4.535, 26.859], [1.536, 4.516, 28.821], [3.147, 3.629, 29.437], [3.138, 3.631, 26.195]]}, "run_times": ["r²SCAN+rVV10 relaxation of a strained layer in VASP, 2 runs (32 atoms): 1,103 to 1,710 s each on 16 vCPUs (AMD EPYC, Intel Xeon).", "r²SCAN and HSE06 levels of a strained layer in VASP, 2 runs (32 atoms): 1,408 to 2,868 s each on 16 vCPUs (AMD EPYC).", "r²SCAN levels of a strained layer, without and with spin–orbit coupling, in VASP, 2 runs (32 atoms): 774 to 1,170 s each on 16 vCPUs (AMD EPYC).", "r²SCAN relaxation of the superlattice in VASP, 2 runs (96 atoms): 1,612 to 1,888 s each on 60 vCPUs (AMD EPYC)."]}